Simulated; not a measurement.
{"formula": "Sr4GaSi3", "space_group": "Pmm2", "property": "relaxed structure and formation energy", "method": {"name": "r²SCAN", "program": "dft", "known_error": "On alloys and other crystals with few anions or none in our tests, it missed measured formation enthalpies by 0.05 eV per atom and volumes by 1.5% on average. Its competing phases and elements may have used any of our builds. Put on one zero, their energies agreed within 0.13 meV per atom in nine of ten, but about one magnetic run in fifty ended in another state."}, "notes": ["A learned potential took the relaxation's first steps, and DFT finished it. No distortion of lower symmetry was looked for, except any that an order of spins or orbitals brings, so the crystal may be unstable against one.", "The hull is built from a list of measured and predicted phases of these elements, in the same method. Most of those were relaxed by a learned potential and then loosely by DFT, which in a few left the potential's cell as it was.", "The states at the Fermi level are averaged over about 0.1 eV.", "A label such as Sr1 counts that element's sites, in the structure's order.", "The formation energy is relative to fcc Sr (ferromagnetic in r²SCAN, unlike the real metal; the moments lower that metal by about 8 meV per Sr atom), α-Ga and diamond Si.", "Our list of phases has no other structure of this formula, so none was compared.", "The relaxed crystal is itself among the listed phases, one from the Materials Project."], "structure": {"cell": {"a": 4.152, "b": 4.782, "c": 11.514}, "sites": [["Sr", "1a", 0, 0, 0], ["Sr", "1b", 0, 0.5, 0.4934], ["Sr", "1c", 0.5, 0, 0.2729], ["Sr", "1d", 0.5, 0.5, 0.7748], ["Ga", "1a", 0, 0, 0.6974], ["Si", "1b", 0, 0.5, 0.1976], ["Si", "1c", 0.5, 0, 0.5683], ["Si", "1d", 0.5, 0.5, 0.0744]], "relaxed_in": "r²SCAN", "before_relaxation": {"source": "a calculated one from the Materials Project", "space_group": "Pmm2", "cell": {"a": 4.148, "b": 4.788, "c": 11.507}, "sites": [["Sr", "1a", 0, 0, 0], ["Sr", "1b", 0, 0.5, 0.4936], ["Sr", "1c", 0.5, 0, 0.273], ["Sr", "1d", 0.5, 0.5, 0.7751], ["Ga", "1a", 0, 0, 0.6975], ["Si", "1b", 0, 0.5, 0.1974], ["Si", "1c", 0.5, 0, 0.5686], ["Si", "1d", 0.5, 0.5, 0.0746]]}}, "values": {"formation_energy_eV_per_atom": -0.545, "energy_above_hull_meV_per_atom": 3, "cohesive_energy_eV_per_atom": 3.55, "band_gap_eV": 0.0, "states_at_fermi_level_per_eV_per_atom": 0.24, "unenhanced_sommerfeld_coefficient_mJ_per_K2_per_mol_of_atoms": 0.58, "density_g_per_cm3": 3.66, "volume_Å3_per_atom": 28.58, "magnetic_order": "none", "dimensions_of_bonding": 3, "is_polar": true, "nearest_neighbours_Å": {"Si–Si": 2.51, "Ga–Si": 2.55, "Sr–Si": 3.28, "Sr–Ga": 3.29}, "neighbours": {"Sr1": "6 Si (4 at 3.28 and 2 at 3.30 Å), 1 Ga at 3.48 Å and 8 Sr (2 at 3.77, 4 at 4.09 and 2 at 4.15 Å)", "Sr2": "5 Si (4 at 3.28 and 1 at 3.41 Å), 2 Ga at 3.35 Å and 8 Sr (2 at 3.85, 4 at 4.06 and 2 at 4.15 Å)", "Sr3": "7 Si (4 at 3.28, 2 at 3.31 and 1 at 3.40 Å) and 8 Sr (2 at 3.77, 4 at 4.06 and 2 at 4.15 Å)", "Sr4": "4 Ga at 3.29 Å, 3 Si (2 at 3.37 and 1 at 3.45 Å) and 8 Sr (2 at 3.85, 4 at 4.09 and 2 at 4.15 Å)", "Ga": "2 Si at 2.55 Å (109° apart) and 7 Sr (4 at 3.29, 2 at 3.35 and 1 at 3.48 Å)", "Si1 and Si3": "2 Si at 2.51 Å (111° apart) and 7 Sr at 3.28 to 3.45 Å", "Si2": "2 Ga at 2.55 Å (109° apart) and 7 Sr (4 at 3.28, 2 at 3.37 and 1 at 3.40 Å)"}, "lowest_mixture_of_other_formulas": [{"formula": "Sr3Ga2Si2", "space_group": "Immm", "share_of_atoms": 0.438, "formation_energy_eV_per_atom": -0.585, "structure_is_by_analogy": true}, {"formula": "SrSi", "space_group": "Cmcm", "share_of_atoms": 0.375, "formation_energy_eV_per_atom": -0.547, "structure_is_from": "the Materials Project"}, {"formula": "Sr2Si", "space_group": "Pnma", "share_of_atoms": 0.188, "formation_energy_eV_per_atom": -0.463, "structure_is_from": "the Materials Project"}], "energy_above_that_mixture_meV_per_atom": 3}, "notes_on_the_results": {"notes": ["No moments survive from a start with parallel spins."]}, "run_times": {"relaxation_and_ground_state": ["The learned potential PET-MAD, first guess at the structure, which DFT may not use (8 atoms): 17 s on 4 vCPUs (AMD EPYC).", "r²SCAN single point, 4 runs (8 atoms): from 9 s (168 k-points, light settings) to 19 s (378 k-points) on 4 vCPUs, summing to 52 s.", "r²SCAN relaxation (8 atoms, 168 k-points, 4 steps): 9 s on 16 vCPUs (AMD EPYC).", "r²SCAN single point with band energies (8 atoms, 192 k-points, bands at 186 k-points): 34 s on 4 vCPUs (AMD EPYC).", "Together these used 9.3 vCPU-minutes."]}}